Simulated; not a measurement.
{"formula": "C4H5LiO6", "space_group": "P2_1", "property": "orbital make-up of the electronic states", "method": {"name": "r²SCAN+rVV10, with Löwdin's projections of the states", "program": "our DFT code", "known_error": "In our tests on 61 crystals, our DFT code and VASP agreed within 0.05 eV on a centre and 1 point on a share nine times in ten, but another choice of orbitals often changes a share by 10 to 60% of itself, and typically moves a centre by 0.1 eV, or by 0.3 for an early metal's d and 0.7 for a metal's p."}, "notes": ["Our DFT code projects the states on free atoms' orbitals, made orthogonal by Löwdin's method, and our own script averages over energy, so counts and shares are approximate.", "A shell's centre is the mean energy of the middle 80% of its filled states, over all its element's atoms, and its marks are the means around their 10% and 90% points. Its count includes its share of the bonds, so a formally empty shell has one too.", "Energies are from the valence-band top, and states are counted down to −12 eV. A shell may have gaps between its marks, so its centre is a mean and needn't be a level. Weight in a distant band can pull a mark far out, and the centre too.", "The shares of the highest filled and the lowest empty state are means over any states that are degenerate with them. Those within 0.3 eV can differ, since a flatter band nearby can outweigh that state.", "The rest of the states lies in shells that aren't named, such as most elements' outer s, or in no orbital, as between the atoms. Most metals' empty p shells aren't projected on, so their neighbours' counts and shares take in part of that weight.", "The remaining notes are on the crystal's structure and ground state.", "The gap in r²SCAN+rVV10 is typically 20 to 30% too narrow, by our tests."], "caution": "Some of these results are doubtful; see the notes after them.", "structure": {"cell": {"a": 5.027, "b": 8.22, "c": 7.407, "beta": 107.7}, "sites": [["Li", "2a", 0.0507, 0, 0.1601], ["H", "2a", 0.0974, 0.2969, 0.1384], ["H", "2a", 0.1414, 0.1765, 0.8701], ["H", "2a", 0.339, 0.7375, 0.6961], ["H", "2a", 0.3904, 0.3762, 0.6383], ["H", "2a", 0.4231, 0.031, 0.7412], ["C", "2a", 0.0151, 0.3651, 0.4764], ["C", "2a", 0.1737, 0.8143, 0.7177], ["C", "2a", 0.3021, 0.9704, 0.8224], ["C", "2a", 0.4992, 0.9221, 0.0161], ["O", "2a", 0.037, 0.7264, 0.8263], ["O", "2a", 0.0756, 0.065, 0.8373], ["O", "2a", 0.0852, 0.9346, 0.414], ["O", "2a", 0.2705, 0.3585, 0.9807], ["O", "2a", 0.2801, 0.3319, 0.5095], ["O", "2a", 0.4227, 0.9458, 0.1601]], "relaxed_in": "r²SCAN+rVV10", "starting_structure": "a measured one from the Crystallography Open Database"}, "values": {"filled_shells": {"H 1s": {"electrons_per_atom": 0.5, "centre_eV": -6.07, "lower_mark_eV": -10.1, "upper_mark_eV": -2.0}, "C 2p": {"electrons_per_atom": 2.2, "centre_eV": -5.67, "lower_mark_eV": -9.7, "upper_mark_eV": -1.8}, "O 2p": {"electrons_per_atom": 4.8, "centre_eV": -3.44, "lower_mark_eV": -7.8, "upper_mark_eV": -0.6}}, "shares_within_0.3_eV_of_the_valence_band_top_percent": {"O 2p": 81, "C 2p": 14, "H 1s": 1, "the rest": 4}, "shares_within_0.3_eV_of_the_conduction_band_bottom_percent": {"C 2p": 53, "O 2p": 34, "H 1s": 5, "the rest": 8}, "shares_of_the_highest_filled_state_percent": {"O 2p": 77, "C 2p": 18, "the rest": 4}, "shares_of_the_lowest_empty_state_percent": {"C 2p": 51, "O 2p": 31, "H 1s": 7, "the rest": 10}}, "ground_state": {"method": "r²SCAN+rVV10", "program": "our DFT code", "energy_above_hull_meV_per_atom": 132, "magnetic_order": "none"}, "notes_on_the_results": {"notes": ["What a shell has below the lowest energy that is counted, as in the 2s bands of N, O and F, is left out, so its count can be short. That limit may run through a band here, so the marks and centres of H 1s may depend on it."]}, "run_times": {"this_property": ["Our DFT code, r²SCAN+rVV10 single point with density of states (32 atoms, 72 k-points, 672-point k-mesh for the density of states): 65 s on 16 vCPUs (AMD EPYC)."]}}